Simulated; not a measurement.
{"formula": "C12H14FeN4O6", "space_group": "P-1", "property": "relaxed structure and formation energy", "method": {"name": "r²SCAN+rVV10", "program": "dft", "known_error": "On molecular and organic crystals with hydrogen in our tests, none with a Hubbard U, it put 14 formation energies 0.1 eV per atom below their measured enthalpies, and made volumes 5% too small, on average. Its competing phases and elements may have used any of our builds. Put on one zero, their energies agreed within 0.13 meV per atom in nine of ten, but about one magnetic run in fifty ended in another state."}, "notes": ["The hull is built from a list of measured and predicted phases of these elements, in the same method. Most of those were relaxed by a learned potential and then loosely by DFT, which in a few left the potential's cell as it was.", "In our tests the cohesive energies of 22 transition metals missed by 0.4 eV per atom on average, and a compound carries its elements' errors in proportion.", "The formation energy leaves out zero-point energy, which matters with so much hydrogen.", "The cohesive energy is relative to free atoms, and not to free molecules.", "An organic compound can lie far above the hull and still keep, since its bonds change only over high barriers.", "The groups are judged by their atoms' distances, and leave out bonds to metals.", "A label such as C1 counts that element's sites, in the structure's order.", "The formation energy is relative to ferromagnetic bcc Fe, graphite, O₂ molecules, N₂ molecules and H₂ molecules.", "Our list of phases has no other structure of this formula, so none was compared.", "Its gap is called direct or indirect in the zone of the magnetic cell, which is twice as large as the crystal's primitive cell and folds its bands.", "Without a U, the gap in r²SCAN+rVV10 of a compound with moments on an open d shell can be several times too narrow.", "r²SCAN+rVV10 can choose the wrong magnetic order, or give one to a crystal that really has none."], "values": {"formation_energy_eV_per_atom": -0.421, "energy_above_hull_meV_per_atom": 184, "cohesive_energy_eV_per_atom": 4.92, "band_gap_eV": 0.68, "gap_is_direct": true, "least_direct_gap_eV": 0.68, "density_g_per_cm3": 1.79, "volume_Å3_per_atom": 9.2, "magnetic_order": "antiferromagnetic", "kind_of_order_is_decided_in_this_method": true, "net_moment_μB_per_formula_unit": 0.0, "covalent_groups_of_non_metals_per_formula_unit": {"C6H5N2O2": 2, "H2O": 2}, "dimensions_of_bonding": 0, "is_polar": false, "nearest_neighbours_Å": {"O–H": 0.98, "C–H": 1.08, "C–O": 1.24, "C–N": 1.33, "Fe–O": 2.07}, "neighbours": {"Fe": "4 O (2 at 2.07 and 2 at 2.12 Å) and 2 N at 2.09 Å [FeO₄N₂ octahedron, angles 79 to 101°]", "C1 and C5": "1 N at 1.34 to 1.35 Å and 2 C at 1.39 to 1.50 Å", "C2 and C4": "1 H at 1.08 Å, 1 N at 1.33 Å and 1 C at 1.39 to 1.40 Å (N–C–C 122°)", "C3": "2 O at 1.24 and 1.28 Å (125° apart) and 1 C at 1.50 Å", "C6": "3 H (2 at 1.09 and 1 at 1.10 Å) and 1 C at 1.49 Å", "O1": "1 C at 1.28 Å and 1 Fe at 2.07 Å (C–O–Fe 116°)", "O2": "1 C at 1.24 Å", "O3": "2 H at 0.98 and 0.99 Å (114° apart) and 1 Fe at 2.12 Å", "N1": "2 C at 1.33 and 1.35 Å (117° apart) and 1 Fe at 2.09 Å", "N2": "2 C at 1.33 and 1.34 Å (117° apart)", "H1, H2, H3, H5 and H7": "1 C at 1.08 to 1.10 Å", "H4": "1 O at 0.99 Å, facing 1 O at 1.65 Å (O–H···O 161°)", "H6": "1 O at 0.98 Å, facing 1 O at 1.79 Å (O–H···O 153°)"}, "lowest_mixture_of_other_formulas": [{"formula": "NH4CH2O2N", "space_group": "Ibam", "share_of_atoms": 0.446, "formation_energy_eV_per_atom": -0.731, "structure_is_from": "the Materials Project"}, {"formula": "C", "share_of_atoms": 0.275}, {"formula": "(NH4)2CO3·H2O", "space_group": "Pnma", "share_of_atoms": 0.153, "formation_energy_eV_per_atom": -0.855, "structure_is_from": "OQMD"}, {"formula": "Fe3O4", "space_group": "Fd-3m", "share_of_atoms": 0.063, "formation_energy_eV_per_atom": -1.677, "structure_is_from": "the Materials Project"}, {"formula": "NH3·H2O", "space_group": "Pbca", "share_of_atoms": 0.063, "formation_energy_eV_per_atom": -0.675}], "energy_above_that_mixture_meV_per_atom": 184}, "measured": ["Measured at 298 K: a = 5.068 Å, b = 6.401 Å, c = 12.381 Å, α = 103.85°, β = 91.08° and γ = 108.34° (Fan et al., Acta Crystallographica E, 2009; COD 2220595). The relaxed volume is 7.6% smaller. In the measured cell, the relaxed fractional coordinates put every atom but H within 0.15 Å of its measured place, and every H within 0.28 Å. A measured place of H is often rough, above all where it was found with X-rays, which hardly see H and put it too near the atom that it is bonded to.", "Measured: volume 9.95 Å³/atom (298 K, diffraction)."], "structure": {"cell": {"a": 5.021, "b": 6.241, "c": 12.153, "alpha": 104.09, "beta": 90.56, "gamma": 111.97}, "sites": [["Fe", "1a", 0, 0, 0], ["C", "2i", 0.0054, 0.1097, 0.7817], ["C", "2i", 0.0448, 0.1092, 0.6689], ["C", "2i", 0.1496, 0.7533, 0.1469], ["C", "2i", 0.2233, 0.8424, 0.7682], ["C", "2i", 0.2596, 0.8418, 0.6544], ["C", "2i", 0.3942, 0.6873, 0.5838], ["O", "2i", 0.172, 0.7748, 0.0448], ["O", "2i", 0.2498, 0.634, 0.1896], ["O", "2i", 0.3947, 0.2955, 0.0685], ["N", "2i", 0.0979, 0.9758, 0.8317], ["N", "2i", 0.1709, 0.9768, 0.6049], ["H", "2i", 0.0343, 0.7854, 0.3713], ["H", "2i", 0.2272, 0.5273, 0.5274], ["H", "2i", 0.3006, 0.737, 0.8088], ["H", "2i", 0.3734, 0.4461, 0.1086], ["H", "2i", 0.4627, 0.2163, 0.4706], ["H", "2i", 0.4369, 0.6799, 0.9741], ["H", "2i", 0.487, 0.373, 0.3632]], "relaxed_in": "r²SCAN+rVV10", "before_relaxation": {"source": "a measured one from the Crystallography Open Database", "space_group": "P-1", "cell": {"a": 5.068, "b": 6.401, "c": 12.381, "alpha": 103.85, "beta": 91.08, "gamma": 108.34}, "sites": [["Fe", "1a", 0, 0, 0], ["C", "2i", 0.0049, 0.1138, 0.7826], ["C", "2i", 0.0494, 0.1191, 0.6744], ["C", "2i", 0.1537, 0.7511, 0.1457], ["C", "2i", 0.2211, 0.8461, 0.7642], ["C", "2i", 0.2624, 0.853, 0.6548], ["C", "2i", 0.4003, 0.7011, 0.5829], ["O", "2i", 0.1838, 0.7797, 0.0482], ["O", "2i", 0.245, 0.6271, 0.1867], ["O", "2i", 0.3721, 0.2772, 0.0603], ["N", "2i", 0.0923, 0.9742, 0.8281], ["N", "2i", 0.1791, 0.9921, 0.6096], ["H", "2i", 0.0144, 0.7833, 0.3555], ["H", "2i", 0.26, 0.5722, 0.5347], ["H", "2i", 0.2855, 0.7487, 0.794], ["H", "2i", 0.3701, 0.4077, 0.0961], ["H", "2i", 0.4768, 0.2153, 0.4616], ["H", "2i", 0.4879, 0.7025, 0.9774], ["H", "2i", 0.4941, 0.3505, 0.3703]]}}, "notes_on_the_results": {"notes": ["DFT reaches this structure both by itself and after a learned potential has taken the relaxation's first steps. No distortion of lower symmetry was looked for, except any that an order of spins or orbitals brings, so the crystal may be unstable against one.", "Its volume ends 8% smaller than in the measured structure from which it began. The calculation leaves out thermal and zero-point expansion.", "The strongest bonds, judged by their lengths, form separate FeC₁₂O₆N₄H₁₄ groups, and the shortest contact between those is O–H at 1.65 Å. Between atoms other than H it is O–O at 2.61 Å."]}, "run_times": {"relaxation_and_ground_state": ["The learned potential PET-OMat, first guess at the structure, which DFT may not use (37 atoms): 22 s on 4 vCPUs (Intel Xeon).", "r²SCAN+rVV10 single point, 21 runs: from 5 s (37 atoms, 40 k-points, light settings) to 43 s (37 atoms, 144 k-points, spin-polarised) on 16 vCPUs (AMD EPYC), summing to 5.4 min.", "r²SCAN+rVV10 relaxation, 12 runs: from 17 s (37 atoms, 60 k-points, spin-polarised, 2 steps) to 1.7 min (74 atoms, 72 k-points, spin-polarised, 2 steps) on 16 vCPUs, summing to 9.3 min.", "r²SCAN+rVV10 single point with band energies, 2 runs (74 atoms, 72 k-points, spin-polarised): 90 s (bands at 22 k-points) and 1.9 min (bands at 128 k-points) on 16 vCPUs (AMD EPYC).", "Together these used 4.9 vCPU-hours."]}}